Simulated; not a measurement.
{"formula": "AgBr", "space_group": "Fm-3m", "property": "band gap under pressure", "method": {"name": "r²SCAN, from cells of slightly less and more volume with the shape and atoms relaxed, at 0 K", "program": "dft", "known_error": "In our tests of r²SCAN on nine mostly stiff crystals without moments, the gap's dE/d ln V was on average 1.0 eV from the measured one and its dE/dP 7 meV per GPa, though a soft crystal's error per GPa can be many times that."}, "notes": ["The remaining notes are on the crystal's structure and ground state.", "r²SCAN puts Cu's and Ag's filled d levels too high, so such a compound's gap is typically 1 to 2 eV too narrow, and can close."], "caution": "Some of these results are doubtful; see the notes after them.", "values": {"gap_slope_with_pressure_meV_per_GPa": -0.6, "gap_slope_with_log_volume_eV": 0.03, "least_direct_gap_slope_with_log_volume_eV": -3.61, "hydrostatic_bulk_modulus_GPa": 45.3}, "measured": ["The measured bulk modulus is 40.5 GPa, at 300 K (quoted by Jochym and Parlinski, arXiv:1301.6254, 2013).", "Crystals usually soften as they warm, so a modulus that is measured at room temperature tends to lie below the true one at 0 K.", "Measured: bulk modulus 37.77 GPa (isothermal).", "Measured: bulk modulus 40.8 GPa (single crystal, 298 K, from single-crystal elastic constants).", "Measured: bulk modulus 40.5 GPa (300 K).", "Measured on AgBr (phase not stated): pressure slope of the gap -15.1 meV/GPa (7 K, indirect exciton gap, resonant Raman scattering)."], "structure": {"cell": {"a": 5.786}, "sites": [["Ag", "4a", 0, 0, 0], ["Br", "4b", 0.5, 0.5, 0.5]], "relaxed_in": "r²SCAN", "starting_structure": "a measured one from the Crystallography Open Database"}, "ground_state": {"method": "r²SCAN", "program": "dft", "energy_above_hull_meV_per_atom": 0, "band_gap_eV": 1.29, "magnetic_order": "none"}, "notes_on_the_results": {"notes": ["With 2% less and more volume (steps of 0.02 in ln V), and the shape and atoms relaxed, the pressure changes by +0.95 and −0.86 GPa, which is a bulk modulus of 45.3 GPa.", "The r²SCAN gap changes by 0 meV when squeezed and by +1 meV when stretched, so dE/d ln V is 0.03 eV and dE/dP is −0.6 meV per GPa.", "The least direct gap changes by +74 meV when squeezed and by −71 meV when stretched, so its dE/d ln V is −3.61 eV and its dE/dP is 79.6 meV per GPa.", "A slope of under 1 eV in the volume is within the method's error, so even its sign is unsure."]}, "run_times": {"this_property": ["r²SCAN relaxation in a fixed cell, 3 runs (2 atoms, 9×9×9 k-mesh, 1 step): 4 to 5 s each on 4 vCPUs (AMD EPYC), summing to 14 s.", "r²SCAN single point with band energies, 3 runs (2 atoms, 6×6×6 k-mesh, bands at 34 k-points): 4 to 6 s each on 4 vCPUs (AMD EPYC), summing to 14 s.", "Together these used 1.9 vCPU-minutes."]}}